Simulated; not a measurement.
{"formula": "SrCu2O3", "space_group": "Cmmm", "property": "vacancy", "of": {"defect": "Cu vacancy", "charge": 0}, "method": {"name": "r²SCAN supercell, relaxed in a fixed cell", "program": "dft", "known_error": "In 25 pure metals the vacancy's energy was 0.3 eV from the measured one on average and up to 1.1 eV off, and five vacancies other than O's in compounds with a gap were 0.2 to 1.1 eV too low; no alloy or metallic compound was checked, and of magnetic compounds only two oxides, whose O vacancies were 0.3 and 0.9 eV too high."}, "notes": ["It is in an antiferromagnetic supercell of 96 atoms that repeats every 10.5 Å.", "In the compound the chemical potential of Cu is at most its element's, and wherever it is lower, the vacancy costs less by as much.", "Only the neutral defect was calculated, though in a crystal with a gap a charged one may cost less.", "The remaining notes are on the crystal's structure and ground state.", "The measured crystal that matches it was made under high pressure, and may be only metastable at normal pressure.", "r²SCAN can choose the wrong magnetic order, or give one to a crystal that really has none."], "caution": "Some of these results are doubtful; see the notes after them.", "values": {"formation_energy_with_its_atom_put_in_its_element_eV": 2.0, "the_same_with_no_atom_moved_eV": 3.22, "element_as": "fcc Cu (space group Fm-3m)", "change_of_net_moment_muB": 1.0}, "structure": {"cell": {"a": 3.919, "b": 11.526, "c": 3.505}, "sites": [["Sr", "2a", 0, 0, 0], ["Cu", "4j", 0, 0.3347, 0.5], ["O", "2c", 0.5, 0, 0.5], ["O", "4j", 0, 0.1703, 0.5]], "relaxed_in": "r²SCAN", "starting_structure": "a calculated one from the Materials Project"}, "ground_state": {"method": "r²SCAN", "program": "dft", "energy_above_hull_meV_per_atom": 8, "magnetic_order": "antiferromagnetic"}, "notes_on_the_results": {"notes": ["Relaxing moves the nearest atoms: 4 O by 0.19 Å outwards on average.", "The crystal's gap in r²SCAN is 1.10 eV, and the vacancy leaves 4.0 empty states in it, about 0.5 eV above the valence band (from 0.3 to 0.8 eV in this cell).", "Many real oxides, nitrides and halides trap a hole on one or two anions beside a cation's vacancy, and a functional without exact exchange tends to spread it. So such a vacancy's empty levels may lie much deeper in the gap, and nothing here shows that it is a shallow acceptor.", "A learned potential (PET-OMat) gave DFT its first guess. It also pushed the atoms around this vacancy to look for other minima, and the lowest that it reached in that way led DFT to a higher form. Four further starting structures for DFT had a new bond between two of the vacancy's anions. Those gave no clearly lower form. Also relaxed: the same site from a pushed guess, 0.58 eV higher (its largest move is Cu's 1.39 Å and its shortest new contact is Cu–O at 3.15 Å); the same site from a starting structure with bonded anions, 2.00 eV higher (its largest move is O's 1.26 Å and its shortest new contact is O–O at 1.46 Å).", "The remaining notes are on the crystal's structure and ground state.", "The crystal's relaxation began in space group Pmmn with 12 atoms in the primitive cell, and ended within 0.03 Å of the higher symmetry of space group Cmmm.", "Without a U, the gap in r²SCAN of a compound with moments on an open d shell can be several times too narrow."]}, "run_times": {"this_property": ["The learned potential PET-OMat, relaxations of a supercell with a vacancy (95 atoms, 1 defect position): 52 s on 16 vCPUs (AMD EPYC).", "r²SCAN relaxation in a fixed cell, 7 runs (4 k-points, spin-polarised): from 69 s (95 atoms, 5 steps) to 3.5 min (95 atoms, 15 steps) on 16 vCPUs (AMD EPYC), summing to 15 min.", "r²SCAN single point, 5 runs (spin-polarised): from 16 s (24 atoms, 64 k-points) to 2.5 min (95 atoms, 16 k-points) on 16 vCPUs (AMD EPYC), summing to 5.5 min.", "r²SCAN single point (24 atoms, 16 k-points, spin-polarised): 16 s on 4 vCPUs (AMD EPYC).", "Together these used 5.6 vCPU-hours.", "Its runs, timed or not, include those on the perfect crystal, but not any shared ones behind its element's energy."]}}